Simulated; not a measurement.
{"formula": "HfSe", "space_group": "P6_3/mmc", "property": "plasma frequency and Fermi velocity", "method": {"name": "r²SCAN", "program": "The DFT code and BoltzTraP2 26.3.1", "known_error": "In our tests on 28 metals, its plasma frequencies missed the measured ones by 13% in the median and were mostly too high, most of all in the magnets Fe and FeSn, at 1.7 and 2.6 times the measured."}, "notes": ["BoltzTraP2 interpolated the bands from 525 irreducible k-points. The sums over the Fermi surface are at 300 K, without spin–orbit coupling. The plasma frequency is Drude's, unscreened. All electrons are taken to have one mean free path λ, which isn't calculated. Correlations that make electrons heavier are left out."], "values": {"plasma_frequency_eV": 3.56, "rms_fermi_velocity_1e5_m_per_s": 5.84, "resistivity_times_mean_free_path_1e-16_ohm_m2": 25.7, "lowest_plasma_frequency_eV": 3.53, "highest_plasma_frequency_eV": 3.61, "resistivity_times_mean_free_path_along_best_axis_1e-16_ohm_m2": 24.3, "resistivity_times_mean_free_path_along_worst_axis_1e-16_ohm_m2": 29.3}, "structure": {"cell": {"a": 3.45, "c": 7.449}, "sites": [["Hf", "2a", 0, 0, 0], ["Se", "2c", "1/3", "2/3", 0.25]], "relaxed_in": "r²SCAN", "starting_structure": "a calculated one from the Open Quantum Materials Database"}, "ground_state": {"method": "r²SCAN", "program": "dft", "energy_above_hull_meV_per_atom": 135, "magnetic_order": "none"}, "notes_on_the_results": {"notes": ["The plasma frequency is 3.53 eV in the ab plane and 3.61 along c, with a root mean square of 3.56. On their own k-mesh, these sums have 0.27 states per eV and atom at the Fermi level.", "The resistivity times λ is 24.3 × 10⁻¹⁶ Ω m² in the ab plane and 29.3 along c, with a harmonic mean of 25.7.", "The remaining notes are on the crystal's structure and ground state.", "The crystal lies 135 meV per atom above another structure of this formula, one built by analogy with a form of ZrSe, in space group P-6m2."]}, "run_times": {"this_property": ["r²SCAN single point with band energies, 5 runs (4 atoms, 864 k-points): from 10 s (bands at 96 k-points) to 15 s (bands at 200 k-points) on 4 vCPUs (AMD EPYC), summing to 67 s.", "BoltzTraP2, band interpolation and Boltzmann transport, 3 runs (4 atoms): from 7 s (3 bands, 96 irreducible k-points) to 12 s (4 bands, 525 irreducible k-points) on 4 vCPUs (Intel Xeon), summing to 30 s.", "Together these used 6.5 vCPU-minutes."]}}